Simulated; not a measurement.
{"formula": "Na2MgIn", "space_group": "F-43m", "property": "orbital make-up of the electronic states", "method": {"name": "r²SCAN, with Löwdin's projections of the states", "program": "our DFT code", "known_error": "In our tests on 61 crystals, our DFT code and VASP agreed within 0.05 eV on a centre and 1 point on a share nine times in ten, but another choice of orbitals often changes a share by 10 to 60% of itself, and typically moves a centre by 0.1 eV, or by 0.3 for an early metal's d and 0.7 for a metal's p."}, "notes": ["Our DFT code projects the states on free atoms' orbitals, made orthogonal by Löwdin's method, and our own script averages over energy, so counts and shares are approximate.", "A shell's centre is the mean energy of the middle 80% of its filled states, over all its element's atoms, and its marks are the means around their 10% and 90% points. Its count includes its share of the bonds, so a formally empty shell has one too.", "Energies are from the Fermi level, and states are counted down to −17 eV. A shell may have gaps between its marks, so its centre is a mean and needn't be a level. Weight in a distant band can pull a mark far out, and the centre too.", "Densities of states are of both spins, and are converged to about 5%, except beside narrow peaks and in dips. Those at the Fermi level are averaged over about 0.1 eV, so beside a steep edge they take in its tail.", "The rest of the states lies in shells that aren't named, such as most elements' outer s, or in no orbital, as between the atoms. Most metals' empty p shells aren't projected on, so their neighbours' counts and shares take in part of that weight.", "These states are calculated without spin–orbit coupling, which would split In 5p."], "structure": {"cell": {"a": 7.399}, "sites": [["Na", "4a", 0, 0, 0], ["Na", "4c", 0.25, 0.25, 0.25], ["Mg", "4b", 0.5, 0.5, 0.5], ["In", "4d", 0.75, 0.75, 0.75]], "relaxed_in": "r²SCAN", "starting_structure": "a calculated one from the Alexandria database"}, "values": {"filled_shells": {"In 5s": {"electrons_per_atom": 1.6, "centre_eV": -5.21, "lower_mark_eV": -6.2, "upper_mark_eV": -2.1}, "In 5p": {"electrons_per_atom": 3.3, "centre_eV": -1.38, "lower_mark_eV": -3.0, "upper_mark_eV": -0.2}}, "states_at_the_fermi_level_per_eV_per_atom": 0.4, "mean_states_per_eV_per_atom_in_ranges_from_the_fermi_level": {"−1.5 to 0 eV": 0.44, "−0.3 to 0 eV": 0.43, "0 to 0.3 eV": 0.39, "0 to 1.5 eV": 0.22}, "shares_at_the_fermi_level_percent": {"In 5p": 80, "In 5s": 2, "the rest": 18}, "states_at_the_fermi_level_per_eV_per_atom_of_its_element": {"In 5s": 0.03, "In 5p": 1.29}}, "ground_state": {"method": "r²SCAN", "program": "our DFT code", "energy_above_hull_meV_per_atom": 12, "magnetic_order": "none"}, "notes_on_the_results": {"notes": ["Within 1.5 eV of the Fermi level the density of states, per eV and atom and averaged over about 0.1 eV, is highest (0.52) at −0.75 eV. It stays above half of that from −1.98 to +0.42 eV, which reaches beyond those 1.5 eV. Within 1.5 eV of the Fermi level it is lowest (0.12) at +1.15 eV."]}, "run_times": {"this_property": ["Our DFT code, r²SCAN single point with density of states (4 atoms, 8×8×8 k-mesh, 15×15×15 k-mesh for the density of states): 23 s on 4 vCPUs (Intel Xeon)."]}}